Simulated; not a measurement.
{"formula": "Hf5CrRu4", "space_group": "Pmma", "property": "orbital make-up of the electronic states", "method": {"name": "r²SCAN, with Löwdin's projections of the states", "program": "our DFT code", "known_error": "In our tests on 61 crystals, our DFT code and VASP agreed within 0.05 eV on a centre and 1 point on a share nine times in ten, but another choice of orbitals often changes a share by 10 to 60% of itself, and typically moves a centre by 0.1 eV, or by 0.3 for an early metal's d and 0.7 for a metal's p."}, "notes": ["Our DFT code projects the states on free atoms' orbitals, made orthogonal by Löwdin's method, and our own script averages over energy, so counts and shares are approximate.", "A shell's centre is the mean energy of the middle 80% of its filled states, over all its element's atoms, and its marks are the means around their 10% and 90% points. Its count includes its share of the bonds, so a formally empty shell has one too.", "Energies are from the Fermi level, and states are counted down to −12 eV, or −17 for Hf 5d and Cr 3d. A shell may have gaps between its marks, so its centre is a mean and needn't be a level. Weight in a distant band can pull a mark far out, and the centre too.", "Densities of states are of both spins, and are converged to about 5%, except beside narrow peaks and in dips. Those at the Fermi level are averaged over about 0.1 eV, so beside a steep edge they take in its tail.", "The rest of the states lies in shells that aren't named, such as most elements' outer s, or in no orbital, as between the atoms. Most metals' empty p shells aren't projected on, so their neighbours' counts and shares take in part of that weight.", "These states are calculated without spin–orbit coupling, which would split Hf 5d.", "The remaining notes are on the crystal's structure and ground state.", "r²SCAN puts the magnetic metals Cr, Fe and Co too low in energy beside many of their compounds, so one that has been made can seem unstable, most of all where that element is among its competing phases.", "r²SCAN can give a metal moments that are too large, or that the real one lacks, and can choose the wrong order."], "values": {"filled_shells": {"Hf 5d": {"electrons_per_atom": 2.9, "centre_eV": -2.8, "lower_mark_eV": -4.6, "upper_mark_eV": -0.9}, "Cr 3d": {"electrons_per_atom": 5.1, "centre_eV": -1.83, "lower_mark_eV": -3.3, "upper_mark_eV": -0.5}, "Ru 4d": {"electrons_per_atom": 7.4, "centre_eV": -2.82, "lower_mark_eV": -4.4, "upper_mark_eV": -1.5}}, "states_at_the_fermi_level_per_eV_per_atom": 0.27, "mean_states_per_eV_per_atom_in_ranges_from_the_fermi_level": {"−1.5 to 0 eV": 0.58, "−0.3 to 0 eV": 0.4, "0 to 0.3 eV": 0.23, "0 to 1.5 eV": 0.76}, "shares_at_the_fermi_level_percent": {"Hf 5d": 34, "Cr 3d": 24, "Ru 4d": 20, "the rest": 22}, "states_at_the_fermi_level_per_eV_per_atom_of_its_element": {"Hf 5d": 0.19, "Cr 3d": 0.64, "Ru 4d": 0.14}}, "structure": {"cell": {"a": 4.561, "b": 16.211, "c": 4.578}, "sites": [["Hf", "2e", 0.25, 0, 0.25], ["Hf", "4k", 0.25, 0.1997, 0.2496], ["Hf", "4k", 0.25, 0.3984, 0.2497], ["Cr", "2f", 0.25, 0.5, 0.7269], ["Ru", "4k", 0.25, 0.0996, 0.7498], ["Ru", "4k", 0.25, 0.2984, 0.7487]], "relaxed_in": "r²SCAN", "starting_structure": "a calculated one from the Alexandria database"}, "ground_state": {"method": "r²SCAN", "program": "our DFT code", "energy_above_hull_meV_per_atom": 28, "magnetic_order": "antiferromagnetic"}, "notes_on_the_results": {"notes": ["Within 1.5 eV of the Fermi level the density of states, per eV and atom and averaged over about 0.1 eV, is highest (1.37) at −1.45 eV. Within 1.5 eV of the Fermi level it is lowest (0.23) at +0.10 eV.", "The remaining notes are on the crystal's structure and ground state.", "The crystal's relaxation began in space group P4/mmm with 10 atoms in the primitive cell, and didn't keep that symmetry.", "Against the structure on which the magnetic orders were first compared, the lowest one's relaxation shifts atoms by up to 0.11 Å."]}, "run_times": {"this_property": ["Our DFT code, r²SCAN single point with density of states (40 atoms, 96 k-points, 420-point k-mesh for the density of states, spin-polarised): 15 min on 16 vCPUs (Intel Xeon)."]}}